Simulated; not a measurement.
{"formula": "Eu2(CO3)2(C2O4)·2H2O", "space_group": "Amm2", "property": "phonon spectrum", "method": {"name": "harmonic phonons by finite displacements in r²SCAN", "program": "The DFT code for the forces and phonopy 4.13 for the interpolation, with our own scripts for the force constants and sums", "known_error": "Our tests against measurement had no spectrum whose electrons changed their state."}, "notes": ["Wavevectors q are in the reciprocal axes of the conventional cell.", "The remaining notes are on the crystal's structure and ground state.", "r²SCAN puts Eu's filled 4f levels too high, which narrows the gap of a compound of divalent Eu or closes it, and its volume can be 5% too small. It also binds trivalent Eu too weakly, by about 0.6 eV for each Eu atom beyond its usual error, in our test against measurement.", "Beside the open 4f shell of trivalent Ce, Eu or Yb, the gap in r²SCAN usually opens at the 4f levels, and was 4 to 8 times too narrow in our tests on five oxides.", "r²SCAN can choose the wrong magnetic order, or give one to a crystal that really has none."], "caution": "Some of these results are doubtful; see the notes after them.", "values": {"has_imaginary_modes": null, "highest_frequency_cm-1": null, "mean_frequency_cm-1": null, "zero_point_energy_meV_per_atom": null, "vibrational_entropy_J_per_K_mol_atoms": null, "isochoric_heat_capacity_J_per_K_mol_atoms": null}, "structure": {"cell": {"a": 4.841, "b": 15.294, "c": 7.972}, "sites": [["Eu", "4d", 0, 0.2078, 0], ["H", "4d", 0, 0.0977, 0.4013], ["H", "4d", 0, 0.0975, 0.6038], ["C", "2a", 0, 0, 0.101], ["C", "2a", 0, 0, 0.9054], ["C", "4e", 0.5, 0.2289, 0.1906], ["O", "4d", 0, 0.0732, 0.1717], ["O", "4d", 0, 0.0731, 0.8341], ["O", "4d", 0, 0.1333, 0.5028], ["O", "4e", 0.5, 0.1872, 0.0493], ["O", "8f", 0.2665, 0.2492, 0.2525]], "relaxed_in": "r²SCAN", "starting_structure": "a measured one from the Crystallography Open Database"}, "ground_state": {"method": "r²SCAN", "program": "dft", "energy_above_hull_meV_per_atom": 15, "magnetic_order": "ferrimagnetic"}, "notes_on_the_results": {"notes": ["Those differ slightly, which adds to the error of any difference between the runs, and can by itself fail a check.", "The spectrum isn't settled, since shifts of the atoms by about 0.003 Å changed the energy or the moments by more than harmonic forces allow.", "So the following numbers, which the forces give all the same, don't count as values. They may be far off, and show neither that the crystal is stable nor that it would distort. They were found by frozen waves at 8 distinct wavevectors, interpolated by phonopy from a superlattice that is at least 9 Å across. In its magnetic state the force constants repeat in a cell 2 times the primitive one, in which modes are counted. The lowest mode is 866i cm⁻¹ at Γ.", "The modes are counted in a larger cell than the crystal's primitive one, and each wave holds several of the crystal's own. So Γ, the zone's boundary and a wave that doubles the cell are here the larger cell's, and no frequency counts as the crystal's value at one of those. At Γ the optical modes are at 866i, 741i, 690i, 627i, 67i, 25, 40, 56, 59, 68, 77, 78, 82, 89, 92, 99, 102, 104, 110, 115, 118, 121, 128, 129, 134, 146, 149, 153, 161, 161, 164, 167, 167, 180, 184, 188, 195, 197, 199, 203, 205, 212, 216, 220, 228, 228, 238, 245, 246, 249, 266, 270, 273, 279, 285, 294, 295, 303, 314, 387, 388, 467, 485, 487, 492, 495, 497, 569, 593, 594, 600, 661, 667, 674, 681, 683, 685, 694, 699, 701, 704, 711, 720, 732, 736, 749, 801, 805, 811, 824, 826, 829, 832, 856, 857, 902, 907, 1108, 1109, 1110, 1112, 1347, 1354, 1374, 1394, 1426, 1428, 1428, 1441, 1446, 1450, 1467, 1487, 1562, 1563, 1628, 1630, 1636, 1655, 1663, 1669, 3499, 3509, 3511, 3519, 3572, 3587, 3591 and 3621 cm⁻¹. The whole spectrum's top is 3622 cm⁻¹.", "On the zone's boundary, where a wave doubles the cell, the lowest mode at each point is 854i cm⁻¹ at q = (0, 1, 0), 849i cm⁻¹ at q = (0, 1/4, 1/4), 848i cm⁻¹ at q = (0, 3/4, 1/4), 715i cm⁻¹ at q = (1/2, 1/4, 1/4), 636i cm⁻¹ at q = (1/2, 1, 0), 631i cm⁻¹ at q = (1/2, 0, 0) and 627i cm⁻¹ at q = (1/2, 3/4, 1/4).", "With every imaginary mode, which is 8.0% of all, taken as a real one of the same size, the sums over the zone give a mean frequency of 768 cm⁻¹, a zero-point energy of 142.8 meV per atom, and at 298 K an entropy of 16.4 and a heat capacity of 14.1 J/(K·mol of atoms). The lowest gap in the spectrum runs from 338 to 384 cm⁻¹.", "The remaining notes are on the crystal's structure and ground state.", "Its Eu has a moment of about 6 μB, which marks it as trivalent, or nearly so. The real trivalent ion has no moment in its ground state, since its orbital moment, which is left out here, cancels its spin. r²SCAN also puts its one empty majority-spin 4f level at or just above the Fermi level, which closes any real gap or makes it far too narrow.", "Its opposed Eu moments are equal, as in an antiferromagnet, and it counts as ferrimagnetic only because the cell that was calculated lacks the symmetry that relates their sites in the structure that is given.", "In its magnetic order, a distortion shifts atoms by up to 0.10 Å, which is averaged out in the structure that is given."]}, "run_times": {"this_property": ["r²SCAN single point (44 atoms, 96 k-points, spin-polarised): 8.7 min on 16 vCPUs (AMD EPYC).", "r²SCAN single point, 724 runs (spin-polarised): from 1.8 min (44 atoms, 96 k-points) to 28 min (88 atoms, 48 k-points) on 16 vCPUs (AMD EPYC), summing to 97 h.", "phonopy, phonon spectrum and thermal properties from given force constants (44 atoms): 4 s on 4 vCPUs (AMD EPYC).", "Together these used 1556 vCPU-hours."]}}